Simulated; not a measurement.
{"formula": "C15H17ClCuN2O2", "space_group": "P-1", "property": "Bader charges", "method": {"name": "r²SCAN+rVV10, with Bader's analysis of the density", "program": "our DFT code", "known_error": "In our tests on over 100 crystals, our DFT code's and VASP's mean charges of an element differed by 0.01 e in the median, and by about 0.3 e at most, in perchlorates, where our DFT code's match a calculation with all the electrons."}, "notes": ["Sites are numbered by element in the order of the structure's list, and are given only where an element's atoms differ by 0.05 e or more.", "A Bader charge is not an oxidation state: in a salt it's usually smaller, and in an alloy it also counts how the atoms share the space.", "Our own script averages the atoms' charges, and gives any maximum of the density on a bond between two like atoms of a non-metal or metalloid to those atoms.", "The remaining notes are on the crystal's structure and ground state.", "r²SCAN binds monovalent Cu in oxides too weakly against divalent Cu and the metal, by about 0.1 eV for each Cu atom in our test against measurement. So it makes Cu₂O unstable against CuO and Cu, though the real one is stable. r²SCAN binds monovalent Cu in halides too weakly against divalent Cu and the metal, by 0.3 to 0.5 eV for each Cu atom in our tests against measurement. So it makes the real CuCl, CuBr and CuI unstable, and halides with less Cu too stable.", "Without a U, the gap in r²SCAN+rVV10 of a compound with moments on an open d shell can be several times too narrow.", "r²SCAN+rVV10 can choose the wrong magnetic order, or give one to a crystal that really has none."], "caution": "The crystal's structure or ground state is in some doubt; see the notes after the results.", "values": {"mean_charges_e": {"N": -1.29, "H": 0.09, "Cu": 1.08, "C": 0.2, "O": -1.19, "Cl": -0.66}, "charges_of_unlike_sites_e": {"N1": -1.32, "N2": -1.26, "H1": 0.1, "H2": 0.07, "H3": 0.1, "H4": 0.11, "H5": 0.09, "H6": 0.13, "H7": 0.06, "H8": 0.02, "H9": 0.03, "H10": 0.06, "H11": 0.04, "H12": 0.1, "H13": 0.01, "H14": 0.61, "H15": 0.02, "H16": 0.02, "H17": 0.02, "C1": -0.02, "C2": -0.03, "C3": 0.51, "C4": -0.01, "C5": 0.52, "C6": 0.35, "C7": 0.65, "C8": -0.02, "C9": 0.71, "C10": -0.05, "C11": -0.06, "C12": 0.0, "C13": -0.06, "C14": 0.51, "C15": -0.02}, "mean_basin_volumes_Å3": {"N": 11.7, "H": 6.2, "Cu": 12.0, "C": 9.6, "O": 15.2, "Cl": 32.4}}, "structure": {"cell": {"a": 7.039, "b": 8.918, "c": 11.661, "alpha": 101.93, "beta": 101.07, "gamma": 92.8}, "sites": [["N", "2i", 0.1163, 0.3531, 0.2473], ["N", "2i", 0.1943, 0.3565, 0.0385], ["H", "2i", 0.0422, 0.2631, 0.5019], ["H", "2i", 0.0086, 0.155, -0.0023], ["H", "2i", 0.084, -0.001, 0.3854], ["H", "2i", 0.0736, 0.4861, 0.404], ["H", "2i", 0.14, 0.9699, 0.1806], ["H", "2i", 0.2514, 0.2616, 0.8734], ["H", "2i", 0.2587, 0.1273, 0.0325], ["H", "2i", 0.2809, -0.0226, 0.6085], ["H", "2i", 0.2897, 0.6291, 0.5634], ["H", "2i", 0.3318, 0.3837, 0.7363], ["H", "2i", 0.3526, 0.8971, 1], ["H", "2i", 0.418, 0.8757, 0.7981], ["H", "2i", 0.3892, 0.1528, 0.5889], ["H", "2i", 0.4369, 0.8198, 0.2105], ["H", "2i", 0.4678, 0.5016, 0.5941], ["H", "2i", 0.4699, 0.2972, 0.3749], ["H", "2i", 0.5326, -0.0015, 0.608], ["Cu", "2i", 0.1798, 0.5234, 0.17], ["C", "2i", 0.0692, 0.2453, 0.4117], ["C", "2i", 0.0901, 0.0996, 0.3472], ["C", "2i", 0.0842, 0.369, 0.3586], ["C", "2i", 0.1208, 0.0826, 0.2315], ["C", "2i", 0.13, 0.212, 0.1831], ["C", "2i", 0.1486, 0.2036, 0.0564], ["C", "2i", 0.2431, 0.3672, 0.9389], ["C", "2i", 0.2895, 0.508, 0.906], ["C", "2i", 0.2938, 0.655, 0.9835], ["C", "2i", 0.3355, 0.498, 0.7923], ["C", "2i", 0.3443, 0.785, 0.9403], ["C", "2i", 0.3803, 0.6267, 0.7505], ["C", "2i", 0.3829, 0.7714, 0.8272], ["C", "2i", 0.4112, 0.0583, 0.6357], ["C", "2i", 0.4193, 0.6138, 0.6272], ["O", "2i", 0.254, 0.6767, 0.0904], ["O", "2i", 0.4438, 0.1112, 0.7619], ["Cl", "2i", 0.1674, 0.7141, 0.3272]], "relaxed_in": "r²SCAN+rVV10", "starting_structure": "a measured one from the Crystallography Open Database"}, "ground_state": {"method": "r²SCAN+rVV10", "program": "our DFT code", "energy_above_hull_meV_per_atom": 193, "magnetic_order": "antiferromagnetic", "kind_of_order_is_decided_in_this_method": false}, "notes_on_the_results": {"notes": ["The remaining notes are on the crystal's structure and ground state.", "Its volume ends 8% smaller than in the measured structure from which it began. The calculation leaves out thermal and zero-point expansion.", "The magnetic order is undecided, since the lowest states are too close to rank with confidence."]}, "run_times": {"this_property": ["Our DFT code, r²SCAN+rVV10 single point with Bader charges (76 atoms, 72 k-points, spin-polarised): 4.0 min on 16 vCPUs (AMD EPYC)."]}}